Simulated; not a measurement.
{"formula": "Ba2Co(OH)6", "space_group": "P2_1/c", "property": "orbital make-up of the electronic states", "method": {"name": "r²SCAN+U (U = 2.3 eV on Co), with Löwdin's projections of the states", "program": "our DFT code", "known_error": "In our tests on eleven compounds of Cr to Ni, VASP's U, which acts on other orbitals than our DFT code's, gave the d states 1 to 9 points more of the valence edge, in one made the lowest empty state another band's, and moved the d states' centre up by up to 0.4 eV and the anion's p down by up to 0.6 in the five where those were compared, while another choice of orbitals often changes a share by 10 to 60% of itself."}, "notes": ["Our DFT code projects the states on free atoms' orbitals, made orthogonal by Löwdin's method, and our own script averages over energy, so counts and shares are approximate.", "A shell's centre is the mean energy of the middle 80% of its filled states, over all its element's atoms, and its marks are the means around their 10% and 90% points. Its count includes its share of the bonds, so a formally empty shell has one too.", "What a shell has below the lowest energy that is counted, as in the 2s bands of N, O and F, is left out, so its count can be short.", "Energies are from the valence-band top, and states are counted down to −12 eV, or −17 for Ba 5p. A shell may have gaps between its marks, so its centre is a mean and needn't be a level. Weight in a distant band can pull a mark far out, and the centre too.", "The U lowers the filled states of the shell that it acts on and raises the empty ones, so these figures depend on its size.", "The shares of the highest filled and the lowest empty state are means over any states that are degenerate with them. Those within 0.3 eV can differ, since a flatter band nearby can outweigh that state.", "The rest of the states lies in shells that aren't named, such as most elements' outer s, or in no orbital, as between the atoms. Most metals' empty p shells aren't projected on, so their neighbours' counts and shares take in part of that weight.", "The empty d shell of Ba is projected on for the shares, and not for the counts.", "The d shell of Ba is wide enough to take in part of the neighbours' states, so its weight in the filled states can be too high.", "These states are calculated without spin–orbit coupling, which would split Ba 5p.", "The remaining notes are on the crystal's structure and ground state.", "In our tests on oxides, the gap in r²SCAN with a U missed measured ones by 0.5 eV on average, and was about as often too wide as too narrow.", "r²SCAN+U can choose the wrong magnetic order, or give one to a crystal that really has none."], "caution": "The crystal's structure or ground state is in some doubt; see the notes after the results.", "values": {"filled_shells": {"Ba 5p": {"electrons_per_atom": 5.9, "centre_eV": -10.99, "lower_mark_eV": -11.2, "upper_mark_eV": -9.7}, "Co 3d": {"electrons_per_atom": 7.2, "centre_eV": -2.18, "lower_mark_eV": -4.6, "upper_mark_eV": -0.1}, "O 2p": {"electrons_per_atom": 5.2, "centre_eV": -3.02, "lower_mark_eV": -6.1, "upper_mark_eV": -1.2}, "H 1s": {"electrons_per_atom": 0.3, "centre_eV": -5.85, "lower_mark_eV": -7.0, "upper_mark_eV": -4.3}}, "shares_within_0.3_eV_of_the_valence_band_top_percent": {"Co 3d": 64, "O 2p": 32, "Ba 5d": 1, "the rest": 2}, "shares_within_0.3_eV_of_the_conduction_band_bottom_percent": {"Co 3d": 92, "O 2p": 4, "Ba 5d": 2, "the rest": 1}, "shares_of_the_highest_filled_state_percent": {"Co 3d": 51, "O 2p": 46, "the rest": 2}, "shares_of_the_lowest_empty_state_percent": {"Co 3d": 90, "Ba 5d": 4, "O 2p": 3, "the rest": 2}}, "structure": {"cell": {"a": 5.984, "b": 6.295, "c": 10.349, "beta": 124.94}, "sites": [["Ba", "4e", 0.2694, 0.0602, 0.7474], ["Co", "2a", 0, 0, 0], ["O", "4e", 0.1645, 0.0137, 0.2433], ["O", "4e", 0.2184, 0.7263, 0.0352], ["O", "4e", 0.3499, 0.2111, 0.0425], ["H", "4e", 0.2739, 0.1733, 0.4675], ["H", "4e", 0.3217, 0.5753, 0.8114], ["H", "4e", 0.3106, 0.7219, 0.9832]], "relaxed_in": "r²SCAN+U (U = 2.3 eV on Co)", "starting_structure": "a measured one from the Crystallography Open Database"}, "ground_state": {"method": "r²SCAN+U", "program": "our DFT code", "energy_above_hull_meV_per_atom": 0, "magnetic_order": "antiferromagnetic"}, "notes_on_the_results": {"notes": ["The highest energy at which Ba 5p holds most of the states is −10.70 eV, and the next band begins 4.00 eV above that.", "The remaining notes are on the crystal's structure and ground state.", "The electrons with a U may settle in several states, and this is the lowest that a search found in this cell."]}, "run_times": {"this_property": ["Our DFT code, r²SCAN+U single point with density of states, 2 runs (30 atoms, 60 k-points, 630-point k-mesh for the density of states, spin-polarised): 2.9 to 6.9 min each on 16 vCPUs.", "Of these, the runs added for the analysis of the shells (methods run: r²SCAN+U) used 1.8 vCPU-hours.", "Of these, the runs added for the analysis of the band edges (methods run: r²SCAN+U) used 46 vCPU-minutes.", "A calculation may also rest on runs that weren't added for it."]}}